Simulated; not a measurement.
{"formula": "YFeSi", "space_group": "P4/nmm", "property": "phonon-limited electrical resistivity", "method": {"name": "An attempt at harmonic phonons and their coupling to each spin's electrons by linear response in PBEsol, without spin–orbit coupling", "program": "dft", "known_error": "It leaves out magnons and disorder of the spins, and in our tests it gave 0.24 to 0.79 times the measured resistivities of seven magnets that are ordered at 300 K, and Fe's current a polarisation of 21%, against 77% measured in a film (arXiv:2412.20531)."}, "notes": ["It's in PBEsol since we don't run r²SCAN's linear response on magnets.", "The remaining notes are on the crystal's structure and ground state.", "r²SCAN puts the magnetic metals Cr, Fe and Co too low in energy beside many of their compounds, so one that has been made can seem unstable, most of all where that element is among its competing phases.", "r²SCAN can give a metal moments that are too large, or that the real one lacks, and can choose the wrong order."], "caution": "The crystal's structure or ground state is in some doubt; see the notes after the results.", "structure": {"origin_choice": 2, "cell": {"a": 3.929, "c": 7.145}, "sites": [["Y", "2c", 0.25, 0.25, 0.334], ["Fe", "2a", 0.75, 0.25, 0], ["Si", "2c", 0.25, 0.25, 0.7863]], "relaxed_in": "r²SCAN", "starting_structure": "a calculated one from the Open Quantum Materials Database"}, "values": {"resistivity_300K_microohm_cm": null}, "ground_state": {"method": "r²SCAN", "program": "dft", "energy_above_hull_meV_per_atom": 53, "magnetic_order": "ferromagnetic"}, "notes_on_the_results": {"notes": ["No value is given. PBEsol loses its moments, so the response would be of another state than the ground state's. Either state may be the real one.", "The remaining notes are on the crystal's structure and ground state.", "Learned potentials relaxed some other structures of this formula and put them higher, and DFT didn't calculate them, so one may still be lower."]}, "run_times": {"this_property": ["PBEsol single point, 3 runs (6 atoms): from 6 s (96 k-points, spin-polarised) to 14 s (810 k-points, spin-polarised) on 4 vCPUs (AMD EPYC), summing to 28 s.", "PBEsol relaxation, 2 runs (6 atoms, 384 k-points): 7 s (2 steps) and 26 s (spin-polarised, 10 steps) on 4 vCPUs (AMD EPYC).", "Together these used 4.1 vCPU-minutes."]}}